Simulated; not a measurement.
{"material": "Co(0001) on TiN(110) (rock salt structure)", "family": "metal films on conducting carbides and nitrides", "design": {"metal": "Co(0001)", "substrate": "TiN(110)"}, "interface": "Co(0001) on TiN(110) (rock salt structure)", "metal_structure": "hcp", "model": "A clean film on a clean face, at 0 K. It is strained to a common cell with at least six of its atoms to a layer, and never to a smaller one or a multiple of that, even where the two lattices match, so it usually meets the face at many different sites. The work of adhesion is the work to part them, or twice the metal's surface energy if that is less. The contact angle follows from it by the Young–Dupré equation.", "method": "r²SCAN+rVV10 with PAW at 450 eV, in the DFT code. The learned potential PET-MAD searched for the face's reconstruction and the film's placing, and DFT relaxed the lowest that it found, with the ceramic's lower half held and the film's outer layers rigid. There is no dipole correction. Each material's crystal and surface energy, and an insulator's band edges, were calculated once beforehand, and aren't among this design's timed runs.", "check_against_measurements": {"summary": "The work of adhesion was compared with published wetting, mostly read at second hand (Samsonov 1980, Xiao 1996, Nicholas 1998, Frage 2002, and others). Nearly all is of liquid drops, whose works were divided by 0.78, the median ratio of the liquids' measured tensions to the calculated surface energies. Only six pairs on these crystals were scored, too few for a verdict. Changes between Ag, Cu, Co and Ni on TiN were 0.89 J/m² off, against 1.68 for predicting none. The one change of substrate was 2.7 J/m² off, against a single doubtful angle for Co on ZrN, so the least change is supported only for a change of metal. On TiN and TiC, Ag, Cu, Co and Sn came out 0.5 to 1.2 J/m² too high. Pairs that reacted in the laboratory or were disputed were left out, though some are allowed here, such as Co on TiC. The angle was not scored, and the height is unchecked. Those six are all on the rock salt structure. Two that were found later, Cu on Mo₂C and Ag on Ti₂SnC, were missed by 0.1 and 0.2 J/m². The second was calculated to wet fully, so its value is just twice silver's surface energy. The other structures are unchecked, as are films of Sb, Bi and compounds.", "properties": {"work of adhesion": {"bar": "missed, with an error in a change of 1.30 J/m² where at most 0.45 was allowed, on 4 independent changes where 8 were needed", "least_change_taken_as_resolved": "1.5 J/m²"}}}, "warnings": ["The pair was screened for reactions by a potential with no spin, which can miss this metal's."], "work_of_adhesion_J_per_m2": 3.31, "work_to_part_J_per_m2": 3.31, "work_to_part_before_sides_relax_J_per_m2": 3.83, "work_to_part_by_PET_MAD_J_per_m2": 3.88, "contact_angle_degrees": 73, "metal_surface_energy_J_per_m2": 2.55, "ceramic_surface_energy_mean_of_both_faces_J_per_m2": 3.23, "first_layer_above_highest_ceramic_atom_angstrom": 1.93, "first_layer_to_nearest_ceramic_atom": {"Co–Ti": {"least_angstrom": 2.31, "mean_angstrom": 2.56}, "Co–N": {"least_angstrom": 1.99, "mean_angstrom": 2.46}}, "area_angstrom2": 63.1, "film_principal_strains": [0.0102, -0.0102], "angle_as_laid_between_film_shortest_in_plane_bond_and_face_shortest_repeat_degrees": 25.2, "k_mesh": [4, 3, 1], "structure_relaxed_by_PET_MAD": {"cell_angstrom": [[-5.975, 4.225, 0.0], [-2.988, -8.45, 0.0], [0.0, 0.0, 26.228]], "elements": ["Ti", "Ti", "Ti", "Ti", "Ti", "N", "N", "N", "N", "N", "Ti", "Ti", "Ti", "Ti", "Ti", "N", "N", "N", "N", "N", "Ti", "Ti", "Ti", "Ti", "Ti", "N", "N", "N", "N", "N", "Ti", "Ti", "Ti", "Ti", "Ti", "N", "N", "N", "N", "N", "Ti", "Ti", "Ti", "Ti", "Ti", "N", "N", "N", "N", "N", "Ti", "Ti", "Ti", "Ti", "Ti", "N", "N", "N", "N", "N", "Co", "Co", "Co", "Co", "Co", "Co", "Co", "Co", "Co", "Co", "Co", "Co", "Co", "Co", "Co", "Co", "Co", "Co", "Co", "Co", "Co", "Co", "Co", "Co", "Co", "Co", "Co", "Co", "Co", "Co", "Co", "Co", "Co", "Co", "Co", "Co", "Co", "Co", "Co", "Co", "Co", "Co", "Co", "Co", "Co", "Co", "Co", "Co"], "positions_angstrom": [[-4.482, -2.113, 5.639], [-4.482, 2.112, 5.639], [-1.494, -2.113, 5.639], [-4.482, -6.338, 5.639], [-7.469, -2.113, 5.639], [-4.482, -4.224, 5.5], [-4.482, 0.001, 5.5], [-1.494, -4.224, 5.5], [-1.494, 0.001, 5.5], [-7.469, -4.224, 5.5], [-5.976, -4.225, 6.86], [-5.976, -0.0, 6.86], [-2.988, -4.225, 6.86], [-2.988, -0.0, 6.86], [-0.001, -0.0, 6.86], [-5.975, -2.113, 6.949], [-5.975, 2.112, 6.949], [-2.988, -2.113, 6.949], [-2.988, 2.112, 6.949], [-2.988, -6.338, 6.949], [-4.482, -2.112, 8.447], [-4.482, 2.113, 8.447], [-1.494, -2.112, 8.447], [-4.482, -6.338, 8.447], [-7.469, -2.112, 8.447], [-4.482, -4.225, 8.447], [-4.482, -0.0, 8.447], [-1.494, -4.225, 8.447], [-1.494, 0.0, 8.447], [-7.469, -4.225, 8.447], [-5.976, -4.223, 9.94], [-5.976, 0.002, 9.938], [-2.989, -4.226, 9.933], [-2.991, -0.0, 9.934], [-0.004, 0.005, 9.938], [-5.967, -2.115, 9.969], [-5.991, 2.115, 9.965], [-2.971, -2.113, 9.963], [-2.997, 2.116, 9.968], [-2.987, -6.337, 9.957], [-4.437, -2.12, 11.508], [-4.528, 2.122, 11.508], [-1.498, -2.11, 11.493], [-4.491, -6.332, 11.487], [-7.472, -2.118, 11.493], [-4.476, -4.232, 11.462], [-4.486, -0.001, 11.458], [-7.461, -0.002, 11.424], [-1.501, -0.0, 11.425], [-7.479, -4.219, 11.466], [-5.979, -4.217, 12.922], [-6.006, -0.05, 12.883], [-2.942, -4.249, 12.845], [-2.966, 0.041, 12.855], [-6.032, 4.249, 12.872], [-5.952, -2.092, 12.837], [-5.91, 2.15, 12.999], [-3.062, -2.133, 13.04], [-5.994, -6.366, 12.837], [-2.988, -6.34, 12.988], [-1.475, -2.173, 14.114], [-3.518, -0.786, 14.938], [-3.75, -3.179, 14.822], [-3.909, -5.657, 14.715], [-4.303, -8.182, 14.952], [-5.448, 0.658, 14.992], [-5.79, -1.852, 14.734], [-5.99, -4.292, 15.098], [-6.159, -6.682, 14.724], [-7.696, -0.366, 14.955], [-8.012, -2.869, 14.74], [-8.218, -5.423, 14.796], [-2.064, -0.901, 16.799], [-4.0, 0.542, 16.795], [-4.36, -1.942, 16.823], [-4.48, -4.381, 16.786], [-4.815, -6.803, 16.78], [-6.103, 1.973, 16.797], [-6.274, -0.514, 16.823], [-6.6, -2.92, 16.799], [-6.856, -5.505, 16.81], [-2.311, -3.284, 16.773], [-2.583, -5.8, 16.791], [-8.768, -4.04, 16.772], [-1.498, -2.16, 18.725], [-3.49, -0.752, 18.725], [-3.738, -3.216, 18.725], [-3.987, -5.681, 18.725], [-4.236, -8.146, 18.725], [-5.481, 0.657, 18.725], [-5.73, -1.808, 18.725], [-5.979, -4.273, 18.725], [-6.228, -6.737, 18.725], [-7.722, -0.4, 18.725], [-7.971, -2.864, 18.725], [-8.22, -5.329, 18.725], [-2.079, -0.869, 20.728], [-4.07, 0.539, 20.728], [-4.319, -1.925, 20.728], [-4.568, -4.39, 20.728], [-4.817, -6.855, 20.728], [-6.062, 1.948, 20.728], [-6.311, -0.517, 20.728], [-6.56, -2.982, 20.728], [-6.809, -5.446, 20.728], [-2.328, -3.334, 20.728], [-2.577, -5.798, 20.728], [-8.801, -4.038, 20.728]]}, "structure_relaxed_by_DFT": {"cell_angstrom": [[-5.975, 4.225, 0.0], [-2.988, -8.45, 0.0], [0.0, 0.0, 26.228]], "elements": ["Ti", "Ti", "Ti", "Ti", "Ti", "N", "N", "N", "N", "N", "Ti", "Ti", "Ti", "Ti", "Ti", "N", "N", "N", "N", "N", "Ti", "Ti", "Ti", "Ti", "Ti", "N", "N", "N", "N", "N", "Ti", "Ti", "Ti", "Ti", "Ti", "N", "N", "N", "N", "N", "Ti", "Ti", "Ti", "Ti", "Ti", "N", "N", "N", "N", "N", "Ti", "Ti", "Ti", "Ti", "Ti", "N", "N", "N", "N", "N", "Co", "Co", "Co", "Co", "Co", "Co", "Co", "Co", "Co", "Co", "Co", "Co", "Co", "Co", "Co", "Co", "Co", "Co", "Co", "Co", "Co", "Co", "Co", "Co", "Co", "Co", "Co", "Co", "Co", "Co", "Co", "Co", "Co", "Co", "Co", "Co", "Co", "Co", "Co", "Co", "Co", "Co", "Co", "Co", "Co", "Co", "Co", "Co"], "positions_angstrom": [[-4.482, -2.113, 5.639], [-4.482, 2.112, 5.639], [-1.494, -2.113, 5.639], [-4.482, -6.338, 5.639], [-7.469, -2.113, 5.639], [-4.482, -4.224, 5.5], [-4.482, 0.001, 5.5], [-1.494, -4.224, 5.5], [-1.494, 0.001, 5.5], [-7.469, -4.224, 5.5], [-5.976, -4.225, 6.86], [-5.976, -0.0, 6.86], [-2.988, -4.225, 6.86], [-2.988, -0.0, 6.86], [-0.001, -0.0, 6.86], [-5.975, -2.113, 6.949], [-5.975, 2.112, 6.949], [-2.988, -2.113, 6.949], [-2.988, 2.112, 6.949], [-2.988, -6.338, 6.949], [-4.482, -2.112, 8.447], [-4.482, 2.113, 8.447], [-1.494, -2.112, 8.447], [-4.482, -6.338, 8.447], [-7.469, -2.112, 8.447], [-4.482, -4.225, 8.447], [-4.482, 0.0, 8.447], [-1.494, -4.225, 8.447], [-1.494, 0.0, 8.447], [-7.469, -4.225, 8.447], [-5.975, -4.23, 9.968], [-5.976, -0.004, 9.96], [-2.976, -4.23, 9.956], [-2.987, 0.0, 9.963], [-0.008, -0.004, 9.961], [-5.968, -2.116, 9.958], [-5.982, 2.109, 9.95], [-2.979, -2.116, 9.95], [-2.994, 2.109, 9.96], [-2.989, -6.341, 9.948], [-4.452, -2.13, 11.499], [-4.507, 2.118, 11.503], [-1.49, -2.121, 11.501], [-4.491, -6.327, 11.496], [-7.464, -2.136, 11.48], [-4.474, -4.234, 11.458], [-4.478, -0.007, 11.453], [-7.466, -0.006, 11.426], [-1.497, -0.005, 11.429], [-7.475, -4.231, 11.459], [-5.977, -4.224, 12.894], [-5.997, -0.049, 12.826], [-2.949, -4.248, 12.826], [-2.964, 0.02, 12.84], [-6.007, 4.24, 12.827], [-5.962, -2.101, 12.848], [-5.954, 2.122, 12.98], [-3.002, -2.143, 12.956], [-5.983, -6.368, 12.851], [-2.984, -6.347, 12.973], [-1.504, -2.123, 14.352], [-3.514, -0.762, 15.09], [-3.737, -3.152, 14.939], [-3.936, -5.651, 14.817], [-4.275, -8.172, 15.063], [-5.409, 0.696, 15.043], [-5.789, -1.842, 14.811], [-5.98, -4.26, 15.208], [-6.161, -6.668, 14.814], [-7.638, -0.336, 15.041], [-8.01, -2.853, 14.827], [-8.197, -5.351, 14.923], [-2.05, -0.851, 16.944], [-4.023, 0.604, 16.943], [-4.359, -1.905, 16.952], [-4.502, -4.352, 16.954], [-4.802, -6.784, 16.899], [-6.091, 2.006, 16.893], [-6.27, -0.472, 16.938], [-6.562, -2.897, 16.954], [-6.822, -5.446, 16.979], [-2.305, -3.248, 16.878], [-2.569, -5.756, 16.881], [-8.751, -3.975, 16.893], [-1.499, -2.141, 18.978], [-3.491, -0.732, 18.978], [-3.74, -3.197, 18.978], [-3.989, -5.662, 18.978], [-4.238, -8.126, 18.978], [-5.482, 0.676, 18.978], [-5.731, -1.788, 18.978], [-5.98, -4.253, 18.978], [-6.229, -6.718, 18.978], [-7.723, -0.38, 18.978], [-7.972, -2.845, 18.978], [-8.221, -5.31, 18.978], [-2.08, -0.85, 20.981], [-4.072, 0.559, 20.981], [-4.32, -1.906, 20.981], [-4.57, -4.37, 20.981], [-4.818, -6.835, 20.981], [-6.063, 1.967, 20.981], [-6.312, -0.497, 20.981], [-6.561, -2.962, 20.981], [-6.81, -5.427, 20.981], [-2.329, -3.314, 20.981], [-2.578, -5.779, 20.981], [-8.802, -4.018, 20.981]]}, "run_times": ["search of a film's placings with PET-MAD (108 atoms): 89 s on 16 vCPUs (AMD EPYC).", "r²SCAN+rVV10 relaxation of a slab (108 atoms): 687 s on 60 vCPUs (AMD EPYC).", "r²SCAN+rVV10 relaxation of a slab, 4 runs (48 to 60 atoms): 33 to 2,592 s each on 16 vCPUs (AMD EPYC, Intel Xeon)."]}